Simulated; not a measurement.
{"formula": "KAl3(SO4)2(OH)6", "space_group": "R-3m", "property": "relaxed structure and ground state", "method": {"name": "r²SCAN+D4", "program": "dft", "in_general": "The crystal is relaxed with density functional theory in a plane-wave PAW code, using r²SCAN+D4, with spin. That is r²SCAN, a meta-GGA functional, with the D4 correction for dispersion forces. DFT starts from a learned potential's guess (PET-MAD or PET-OMat) where that lies near the starting structure, and from the starting structure too where the guess goes far. A few collinear magnetic orders are tried wherever a moment survives, and the relaxation keeps the starting symmetry unless such an order lowers it. All this is at 0 K, for perfectly ordered crystals, without zero-point energy, spin–orbit coupling or a Hubbard U. D4 adds an attraction between pairs of atoms, whose strength goes by their elements, their numbers of neighbours and their estimated charges, and a term for triples. For many elements the pairs' strength can change abruptly with the number of neighbours, which put steps of up to 40 meV per atom in the energies of their measured crystals as we scaled the cells. Such steps turned up with Be, Na, Mg, K, Ca, Cr, Mn, Fe, Co, Ni, Rb, Sr, Tc, Ru, Pd, In, Sn, Cs, Ba, Eu, Re, Os, Tl and Pb, though seldom with some of them. Smaller ones, of up to about 7 meV per atom, also turned up with some of the other elements, most often Mo and W."}, "notes": ["The dispersion term of r²SCAN+D4 can change abruptly with an atom's number of neighbours. As we scaled measured crystals' cells, this put steps of up to 12 meV per atom in the energies of some with K. We didn't check this crystal or its elements' references for such a step. One could make its cell and energy wrong."], "values": {"volume_Å3_per_atom": 9.21, "density_g_per_cm3": 2.87, "formation_energy_eV_per_atom": -2.031, "band_gap_eV": 6.61, "least_direct_gap_eV": 7.12, "magnetic_order": "none"}, "structure": {"cell": {"a": 6.975, "c": 17.058}, "sites": [["K", "3a", 0, 0, 0], ["Al", "9d", 0.5, 0, 0.5], ["H", "18h", 0.1365, 0.8635, 0.5536], ["S", "6c", 0, 0, 0.3049], ["O", "6c", 0, 0, 0.3904], ["O", "18h", 0.1155, 0.8845, 0.7248], ["O", "18h", 0.1262, 0.8738, 0.1402]], "relaxed_in": "r²SCAN+D4", "starting_structure": "a measured one from the Crystallography Open Database", "before_relaxation": {"space_group": "R-3m", "cell": {"a": 7.02, "c": 17.223}, "sites": [["K", "3a", 0, 0, 0], ["Al", "9d", 0.5, 0, 0.5], ["H", "18h", 0.1593, 0.8407, 0.5467], ["S", "6c", 0, 0, 0.3029], ["O", "6c", 0, 0, 0.3871], ["O", "18h", 0.1155, 0.8845, 0.7266], ["O", "18h", 0.1259, 0.8741, 0.1426]]}}, "measured": ["Measured at an unlisted temperature: a = 7.020 Å and c = 17.223 Å (Neues Jahrbuch für Mineralogie, Monatshefte, page 406, 1976; COD 9009284). The relaxed volume is 2.2% smaller. In the measured cell, the relaxed fractional coordinates put every atom but H within 0.06 Å of its measured place, and every H within 0.31 Å. A measured place of H is often rough, above all where it was found with X-rays, which hardly see H and put it too near the atom that it is bonded to."], "notes_on_the_results": {"notes": ["Relaxed KAl₃(SO₄)₂(OH)₆: space group R-3m, 26 atoms in the primitive cell, 9.21 Å³ per atom, 2.87 g/cm³", "Neighbours: K has 12 O (6 at 2.81 and 6 at 2.84 Å) [distorted KO₁₂ icosahedron]. Al has 6 O (4 at 1.87 and 2 at 1.95 Å) [AlO₆ octahedron]. H has 1 O at 0.97 Å, and faces 1 O at 1.91 Å (O–H···O 178°). S has 4 O (1 at 1.46 and 3 at 1.48 Å). O1 has 1 S at 1.46 Å. O2 has 1 S at 1.48 Å, 1 Al at 1.95 Å (S–O–Al 128°) and 1 K at 2.81 Å. O3 has 1 H at 0.97 Å, 2 Al at 1.87 Å (Al–O–Al 137°) and 1 K at 2.84 Å. The shortest K–Al distance is 3.48 Å and Al–Al 3.49 Å.", "DFT ends in this structure both from the starting structure and from a learned potential's guess.", "Formation energy: −2.031 eV per atom, from bcc K (space group Im-3m), fcc Al (space group Fm-3m), H₂ molecules, orthorhombic S₈ (space group Fddd) and O₂ molecules.", "Magnetism: no moments survive from a start with parallel spins.", "Band gap (r²SCAN+D4): 6.61 eV, indirect, from the zone-boundary point k = (0.5, 0, 0.5) to Γ. The least direct gap is 7.12 eV, at Γ. Here k is in the reciprocal axes of the conventional cell."]}, "run_times": {"this_calculation": ["r²SCAN+D4 single point, 3 runs (26 atoms): from 11 s (196 k-points) to 17 s (50 k-points, spin-polarised) on 4 vCPUs (AMD EPYC), summing to 44 s.", "r²SCAN+D4 relaxation (26 atoms, 50 k-points, 8 steps): 13 s on 16 vCPUs (Intel Xeon).", "r²SCAN+D4 relaxation (26 atoms, 3×3×3 k-mesh, 10 steps): 24 s on 4 vCPUs (AMD EPYC).", "r²SCAN+D4 single point with band energies (26 atoms, 50 k-points, bands at 33 k-points): 10 s on 16 vCPUs (Intel Xeon).", "r²SCAN+D4 single point with band energies (26 atoms, 50 k-points, bands at 8 k-points): 6 s on 4 vCPUs (AMD EPYC).", "Together these used 11 vCPU-minutes."]}}